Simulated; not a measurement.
{"formula": "Ba2Ag2HfSe5", "space_group": "C2/m", "property": "band gap", "method": {"name": "HSE06, without phonons or spin–orbit coupling, but for the values that name the coupling", "program": "dft", "known_error": "In our tests on nine compounds of Cu with an early transition metal, HSE06 was usually too wide, by 0.3 eV on average, and in two such oxides of Ag it was within 0.25."}, "notes": ["HSE06's band edges were sought on its k-mesh, at points where the ground state's bands lie at or near their edges, and where its own levels pointed to a narrower gap. So a place that symmetry doesn't fix is usually taken from those bands, and is only rough.", "The change that spin–orbit coupling makes to the gap is from HSE06 made self-consistent with it.", "Coordinates of k are in the reciprocal axes of the conventional cell."], "structure": {"cell": {"a": 13.475, "b": 4.13, "c": 10.857, "beta": 119.36}, "sites": [["Ag", "4i", 0.3406, 0, 0.5734], ["Ba", "4i", 0.1528, 0, 0.7421], ["Hf", "2a", 0, 0, 0], ["Se", "2d", 0, 0.5, 0.5], ["Se", "4i", 0.1587, 0, 0.272], ["Se", "4i", 0.3917, 0, 0.0482]], "relaxed_in": "r²SCAN+rVV10", "starting_structure": "a calculated one, made by putting other elements into a structure from the Materials Project or the Crystallography Open Database and relaxing it with the learned potential PET-OMat"}, "values": {"band_gap_eV": 0.9, "gap_type": "indirect", "valence_top_at": "Γ", "conduction_bottom_at": "zone-boundary point k = (1, 0, 0)", "least_direct_gap_eV": 1.28, "least_direct_gap_at": "near k = (0.6, 0, −0.17)", "band_gap_with_spin_orbit_eV": 0.85, "least_direct_gap_with_spin_orbit_eV": 1.24}, "ground_state": {"method": "r²SCAN+rVV10", "program": "dft", "energy_above_hull_meV_per_atom": 30, "band_gap_eV": 0.44, "band_gap_with_spin_orbit_eV": 0.41, "magnetic_order": "none"}, "run_times": {"this_property": ["HSE06 single point with band energies, 2 runs (10 atoms): 19 s (24 k-points, bands at 1 k-point) and 40 s (81 k-points, bands at 4 k-points) on 16 vCPUs (AMD EPYC).", "HSE06 single point (10 atoms, 81 k-points): 3.4 min on 16 vCPUs (Intel Xeon).", "HSE06+SOC single point with band energies (10 atoms, 24 k-points, bands at 1 k-point): 64 s on 32 vCPUs (AMD EPYC).", "Together these used 1.7 vCPU-hours."]}}